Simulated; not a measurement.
{"material": "amorphous Al₆₁Hf₃₉ oxide", "nominal_atomic_percent": {"Al": 22.63, "Hf": 14.47, "O": 62.89}, "how_its_cells_were_made": "The learned potential PET-MAD-S 1.6 cooled 6 melts of about 97 atoms (starting temperature 3900 to 4400 K) at 85 to 97 K/ps, with its pressure corrected to DFT's, to 45% of their starting temperature, and then to 300 K in a few ps. VASP, in r²SCAN+rVV10 without spin, then relaxed each glass's atoms and volume at 0 K. Springs kept the hot anions from pairing. So fast a quench leaves more disorder than a real glass has, and the composition may really crystallise or unmix.", "cell": "Number 4 of 6. One cell's values scatter about the glass's.", "atoms_in_the_cell": {"Al": 22, "Hf": 14, "O": 61}, "structure": {"method": "A learned potential's quench, last relaxed in r²SCAN+rVV10 by our DFT code.", "cubic_cell_side_angstrom": 10.333, "positions_angstrom": {"Al": [[2.49, 4.37, 1.13], [0.77, 2.11, 0.72], [10.17, 0.96, 3.92], [4.37, 9.52, 1.01], [8.64, 5.96, 7.8], [3.88, 6.08, 4.41], [6.15, 9.45, 7.64], [9.73, 8.75, 2.16], [3.05, 3.9, 7.27], [3.13, 9.48, 7.16], [10.13, 7.94, 8.88], [3.22, 1.48, 9.38], [1.03, 6.91, 1.39], [4.75, 5.0, 10.02], [7.96, 4.77, 0.3], [6.02, 2.1, 7.35], [5.44, 5.22, 7.02], [8.51, 2.26, 2.23], [5.43, 8.16, 3.04], [4.89, 0.01, 5.05], [2.29, 1.75, 5.04], [1.38, 6.74, 6.48]], "Hf": [[0.72, 0.84, 7.66], [1.43, 4.35, 4.03], [8.96, 3.28, 5.49], [8.5, 0.41, 9.73], [7.0, 7.77, 0.01], [5.75, 3.25, 4.38], [6.71, 7.33, 5.43], [8.29, 5.78, 3.1], [5.96, 2.29, 0.08], [0.33, 3.89, 8.47], [2.31, 8.93, 3.79], [3.73, 1.71, 2.24], [3.31, 7.27, 9.17], [9.48, 8.76, 5.64]], "O": [[6.89, 9.53, 9.21], [2.51, 0.04, 8.65], [4.64, 0.79, 0.43], [2.23, 7.91, 7.52], [5.54, 0.48, 6.66], [3.81, 7.47, 3.33], [0.96, 7.18, 9.95], [4.08, 3.47, 0.6], [7.33, 4.45, 4.41], [5.99, 9.11, 4.41], [8.57, 7.12, 4.76], [7.17, 2.52, 6.06], [1.01, 8.14, 5.18], [9.89, 9.64, 8.46], [3.28, 8.53, 0.22], [3.91, 9.97, 2.66], [10.04, 7.21, 7.19], [2.27, 0.68, 6.4], [8.78, 9.18, 0.74], [1.72, 0.54, 3.77], [9.01, 4.79, 9.25], [2.34, 3.15, 2.6], [4.89, 6.39, 5.81], [6.39, 4.23, 10.02], [1.21, 8.56, 2.1], [4.18, 5.07, 8.25], [9.71, 6.96, 2.16], [8.5, 1.89, 3.91], [9.84, 4.74, 4.06], [2.55, 3.42, 5.62], [7.01, 5.97, 7.11], [1.72, 5.55, 2.28], [9.44, 4.76, 6.8], [8.43, 3.96, 1.77], [2.23, 5.95, 5.07], [9.47, 9.58, 3.67], [0.55, 2.5, 4.65], [4.61, 8.65, 7.91], [2.34, 1.41, 0.65], [4.43, 4.56, 3.82], [2.18, 2.69, 8.34], [5.86, 8.71, 1.45], [10.13, 1.54, 2.05], [3.58, 9.23, 5.41], [5.02, 3.57, 6.49], [10.18, 1.65, 9.58], [5.66, 2.4, 2.44], [8.49, 7.25, 9.07], [7.2, 1.75, 8.75], [7.65, 1.46, 0.92], [1.03, 3.8, 0.22], [7.48, 8.78, 6.61], [6.43, 6.78, 3.46], [10.03, 0.31, 5.87], [1.66, 5.17, 7.55], [4.75, 2.15, 8.68], [10.02, 2.48, 7.19], [4.17, 1.57, 4.44], [3.19, 5.73, 0.19], [5.4, 6.74, 9.73], [7.51, 6.22, 1.16]]}}, "density": {"method": "The volume that VASP's r²SCAN+rVV10 gave after the learned potential's quench.", "known_error": "It was 4% from the measured density (root mean square) in 45 oxide glasses and dense films.", "g_per_cm3": 6.12}, "thermal_conductivity": {"method": "Calculated by the harmonic theory of Allen and Feldman, in r²SCAN+rVV10 without spin, by our plane-wave PAW DFT code. That relaxed the cell's atoms again at its volume, to 0.003 eV/Å, and found its force constants by perturbation theory, at 500 eV and Γ. They were interpolated to 4×4×4 wavevectors, with the long-ranged forces of the Born charges. A mode's diffusivity sums its couplings to the others by the heat flux, and we gave that sum's delta function a Gaussian's standard deviation of 1.4 meV, which is four spacings of the lower half of the modes. The modes have Bose–Einstein statistics, and the structure is frozen at every temperature. Anharmonicity, the long free paths of sound waves, any electrons' heat and a film's interfaces are left out.", "known_error": "It usually reads low, and it failed its check on films. For about 55 bulk oxide glasses at room temperature, it gave a median 0.8 of the measured value, and 0.65 to 1.1 for eight in ten. About a quarter of those were measured as diffusivities, which we multiplied by our own heat capacities. For 19 oxide and nitride films the median was 0.8 too, but that range was 0.5 to 1.6, and it predicted the changes between one laboratory's films no better than assuming none. In–Zn and In–Ga–Zn oxides read 0.45 to 0.75, and no oxide of Hf or Zr could be checked. Other temperatures are nearly unchecked, and the cold values can be much lower still, as Si₃N₄'s was at 100 K.", "at_300_k_w_per_m_k": 0.956, "along_x_y_and_z_at_300_k_w_per_m_k": [0.96, 0.979, 0.929], "by_temperature_w_per_m_k": {"100 K": 0.386, "150 K": 0.586, "200 K": 0.746, "250 K": 0.866, "300 K": 0.956, "400 K": 1.07, "500 K": 1.14, "600 K": 1.18}}, "dielectric_response": {"method": "Perturbation theory in r²SCAN+rVV10 by our DFT code, on a shifted 2×2×2 mesh, with the ions' part from the harmonic modes at Γ. One soft mode can dominate that part in a cell.", "known_error": "These weren't themselves checked against measurements. In 356 oxide cells both constants were a median 2% above those of a method in VASP, whose static constant erred by about 25% against measured oxides. That one was 1.6 to 1.8 times too high for five of nine films with much La or Zr, and only 0.4 to 0.6 of the four highest measured constants, those of Nb₂O₅, SrTa₂O₆, LaLuO₃ and a bismuth borate.", "electronic_dielectric_constant": 3.5, "static_dielectric_constant": 12.3, "mean_born_charges_e": {"Al": 2.91, "Hf": 4.72, "O": -2.13}}, "run_times": ["r²SCAN+rVV10 relaxation, perturbation theory with a field and Allen–Feldman sums in our DFT code (97 atoms): 477 s on 16 vCPUs (AMD EPYC)."]}